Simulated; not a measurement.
{"material": "amorphous Al₇₉P₂₁ oxide", "family": "silicate glasses and oxynitrides", "design": {"base": "Al", "second": "P", "second_percent": 21, "third": null, "third_percent": 0, "fourth": null, "fourth_percent": 0, "nitrogen": 0}, "nominal_atomic_percent": {"Al": 29.15, "O": 63.1, "P": 7.75}, "method": "One cell of this glass, which learned potentials quenched from the melt and DFT then relaxed. One cell's values scatter about the glass's. Springs kept the hot anions from pairing. So fast a quench leaves more disorder than a real glass has, and the composition may really crystallise or unmix. VASP then calculated the cells in r²SCAN+rVV10 at one k-point, without spin. A learned potential proposes how the ions follow a strain or a field, and directions in which it slides are pinned. That can leave one cell's modulus a fifth too high. The moduli are Voigt's averages, an upper bound. Neighbours are counted within 1.32 times the cation's usual distance to its three nearest anions, and their means are over the cations. The mean bond length averages each kind of bond's median. The formation energy is from the elements' crystals and molecules, with no correction. The electrons' responses are plain r²SCAN's. The spectrum is of independent electrons on a finer mesh, with the empty bands raised by HSE06's shift. Tauc's line is fitted where α is 30,000 to 200,000 per cm, and no gap is given where it ends well below the cells' lowest transitions. The index is at 633 nm, from ε∞ in a finite field, with that spectrum's dispersion.", "check_against_measurements": {"summary": "Against measurements on dense films and bulk glasses of oxides and oxynitrides, this method's mean error, and its root-mean-square error in a change, were: density 1% low and 5% (45 cases); Young's modulus 18% low and 21% (29 cases); index 1% high and 3% (34 cases); dielectric constant κ 3% low and 37% (76 cases); Tauc gap 13% low and 23% (31 cases, and 1 with no value). Over amorphous materials of all sorts, they were 1% high and 2% for 50 bond lengths, and 1% high and 13% for 53 coordination numbers. No formation energy or thermal conductivity was compared.", "properties": {"density": {"bar": "met", "least_change_taken_as_resolved": "12%"}, "Young's modulus": {"bar": "missed, with an error in a change of 21% (23% among films), against a bar of 11% and 64% for predicting no change", "least_change_taken_as_resolved": "26%"}, "refractive index": {"bar": "missed, with an error in a change of 4.1% among films, against a bar of 3.5% and 19% for predicting no change", "least_change_taken_as_resolved": "7%"}, "dielectric constant κ": {"bar": "missed, with an error in a change of 37% (45% among films), against a bar of 15% and 90% for predicting no change", "least_change_taken_as_resolved": "57%"}, "Tauc gap": {"bar": "missed, with an error in a change of 23%, against a bar of 9% and 39% for predicting no change", "least_change_taken_as_resolved": "26%"}, "mean bond length": {"bar": "missed, with an error in a change of 2.7% among films, against a bar of 2% and 22% for predicting no change", "least_change_taken_as_resolved": "4%"}, "mean coordination number": {"bar": "missed, with an error in a change of 13% (15% among films), against a bar of 10% and 69% for predicting no change", "least_change_taken_as_resolved": "17%"}}}, "atoms_in_the_cell": {"Al": 30, "O": 65, "P": 8}, "density_g_per_cm3": 2.934, "youngs_modulus_gpa": 113.249, "mean_coordination": 4.5, "mean_bond_length_angstrom": 1.761, "formation_energy_ev_per_atom": -3.01, "static_dielectric_constant": 6.969, "refractive_index": 1.611, "tauc_gap_ev": 6.233, "bulk_modulus_gpa": 93.695, "shear_modulus_gpa": 43.606, "electronic_dielectric_constant": 2.562, "hse06_gap_between_levels_at_gamma_ev": 5.704, "failures": [], "structure_from_the_learned_potential": {"cubic_cell_side_angstrom": 10.577, "positions_angstrom": {"Al": [[1.764, 3.488, 7.066], [8.119, 8.766, 10.572], [8.719, 6.756, 2.827], [2.451, 0.284, 9.775], [6.005, 5.106, 10.009], [10.459, 2.055, 10.312], [8.093, 7.161, 8.101], [0.173, 5.054, 3.304], [6.802, 5.055, 7.06], [5.043, 0.998, 4.622], [9.274, 3.402, 7.222], [2.638, 1.257, 5.523], [9.105, 5.98, 0.201], [5.883, 5.118, 3.946], [9.569, 2.101, 2.349], [10.285, 10.202, 0.399], [7.452, 3.123, 0.264], [5.104, 7.148, 6.042], [4.148, 3.0, 10.501], [8.927, 9.805, 3.118], [3.475, 6.483, 10.533], [3.607, 5.331, 7.87], [4.119, 0.879, 7.826], [0.865, 8.035, 3.877], [8.872, 6.297, 5.789], [2.893, 5.857, 4.952], [10.411, 2.101, 4.808], [9.281, 0.475, 8.248], [2.993, 8.248, 7.74], [6.249, 6.989, 1.668]], "O": [[5.415, 2.157, 7.615], [2.687, 2.031, 7.102], [6.527, 1.77, 4.941], [5.337, 10.477, 3.354], [2.132, 5.386, 0.324], [0.721, 0.537, 9.636], [0.804, 8.731, 5.454], [2.776, 10.22, 0.819], [5.571, 10.469, 8.449], [4.113, 0.388, 5.953], [9.906, 5.777, 1.851], [3.402, 2.858, 1.605], [10.393, 5.165, 9.818], [4.309, 4.502, 9.369], [0.073, 1.094, 1.32], [5.087, 5.47, 6.918], [5.425, 8.251, 2.482], [7.401, 8.781, 7.798], [7.423, 9.15, 3.739], [5.761, 3.481, 0.426], [1.813, 4.474, 8.559], [3.655, 2.045, 4.064], [1.177, 3.191, 10.546], [1.352, 6.319, 4.019], [1.961, 8.976, 2.888], [9.384, 0.85, 3.659], [3.242, 7.309, 6.19], [0.748, 8.789, 0.708], [7.166, 6.646, 6.137], [8.912, 5.149, 7.094], [6.887, 4.206, 5.134], [8.794, 9.761, 1.384], [0.253, 3.239, 6.298], [7.105, 1.891, 9.591], [6.837, 5.952, 8.637], [5.026, 8.185, 7.73], [3.612, 1.612, 9.578], [7.759, 0.97, 7.406], [2.689, 4.312, 3.59], [6.374, 8.687, 9.993], [9.746, 2.246, 8.581], [2.697, 4.759, 6.343], [1.127, 1.006, 4.907], [7.43, 3.407, 7.686], [9.757, 8.212, 3.363], [3.223, 6.824, 8.839], [3.035, 9.986, 8.336], [9.543, 7.641, 6.773], [5.116, 3.775, 3.138], [8.937, 7.378, 9.633], [7.71, 4.873, 0.119], [6.988, 6.055, 3.003], [5.167, 6.247, 0.526], [8.751, 2.656, 5.502], [9.031, 2.688, 0.752], [3.024, 7.768, 1.011], [4.61, 6.123, 4.493], [7.928, 7.372, 1.247], [7.882, 2.952, 3.139], [1.144, 8.254, 7.851], [9.014, 10.078, 9.658], [10.551, 3.272, 3.383], [9.361, 5.775, 4.256], [5.42, 8.603, 5.017], [10.112, 10.083, 7.053]], "P": [[1.203, 4.601, 9.991], [3.666, 3.296, 3.036], [0.149, 8.711, 6.82], [5.891, 9.085, 3.67], [6.067, 9.056, 8.5], [2.138, 8.943, 1.361], [7.512, 2.857, 4.598], [6.843, 1.984, 8.093]]}}, "structure_relaxed_by_dft": {"cubic_cell_side_angstrom": 10.588, "positions_angstrom": {"Al": [[1.765, 3.495, 7.077], [8.127, 8.777, 10.585], [8.728, 6.768, 2.824], [2.453, 0.289, 9.784], [6.015, 5.108, 10.015], [10.465, 2.056, 10.33], [8.097, 7.167, 8.109], [0.161, 5.064, 3.305], [6.81, 5.058, 7.063], [5.055, 0.996, 4.635], [9.28, 3.407, 7.231], [2.649, 1.261, 5.525], [9.115, 5.994, 0.197], [5.892, 5.121, 3.946], [9.576, 2.102, 2.356], [10.295, 10.208, 0.402], [7.459, 3.131, 0.273], [5.115, 7.153, 6.045], [4.153, 3.005, 10.518], [8.939, 9.813, 3.127], [3.485, 6.491, 10.538], [3.612, 5.334, 7.881], [4.125, 0.881, 7.835], [0.868, 8.041, 3.879], [8.867, 6.313, 5.79], [2.896, 5.862, 4.954], [10.422, 2.112, 4.817], [9.296, 0.475, 8.26], [3.002, 8.256, 7.743], [6.256, 6.997, 1.666]], "O": [[5.427, 2.15, 7.625], [2.698, 2.04, 7.107], [6.528, 1.784, 4.956], [5.355, 10.486, 3.369], [2.141, 5.397, 0.312], [0.721, 0.544, 9.652], [0.788, 8.737, 5.454], [2.782, 10.218, 0.809], [5.577, 10.477, 8.456], [4.119, 0.389, 5.964], [9.913, 5.785, 1.846], [3.409, 2.868, 1.611], [10.414, 5.199, 9.827], [4.318, 4.503, 9.377], [0.065, 1.089, 1.326], [5.092, 5.469, 6.927], [5.446, 8.262, 2.488], [7.402, 8.789, 7.802], [7.436, 9.155, 3.742], [5.766, 3.486, 0.426], [1.817, 4.46, 8.58], [3.669, 2.043, 4.064], [1.15, 3.213, 10.58], [1.354, 6.322, 4.022], [1.965, 8.971, 2.88], [9.393, 0.849, 3.665], [3.25, 7.324, 6.19], [0.752, 8.794, 0.702], [7.162, 6.661, 6.146], [8.903, 5.154, 7.09], [6.902, 4.215, 5.132], [8.808, 9.758, 1.39], [0.248, 3.242, 6.314], [7.106, 1.907, 9.603], [6.844, 5.957, 8.641], [5.031, 8.197, 7.736], [3.612, 1.616, 9.588], [7.77, 0.97, 7.427], [2.7, 4.306, 3.608], [6.379, 8.702, 9.999], [9.752, 2.252, 8.593], [2.688, 4.776, 6.357], [1.13, 1.021, 4.92], [7.432, 3.405, 7.681], [9.772, 8.218, 3.358], [3.224, 6.83, 8.842], [3.037, 9.994, 8.347], [9.552, 7.644, 6.781], [5.123, 3.783, 3.141], [8.937, 7.392, 9.641], [7.723, 4.88, 0.112], [6.997, 6.062, 3.003], [5.177, 6.255, 0.519], [8.759, 2.656, 5.509], [9.036, 2.685, 0.757], [3.029, 7.774, 1.004], [4.617, 6.122, 4.5], [7.935, 7.375, 1.242], [7.89, 2.944, 3.149], [1.15, 8.252, 7.844], [9.02, 10.094, 9.673], [10.548, 3.284, 3.391], [9.369, 5.788, 4.259], [5.432, 8.604, 5.018], [10.119, 10.075, 7.077]], "P": [[1.202, 4.612, 10.004], [3.675, 3.297, 3.044], [0.146, 8.711, 6.824], [5.906, 9.093, 3.678], [6.072, 9.065, 8.506], [2.143, 8.945, 1.355], [7.519, 2.859, 4.607], [6.853, 1.988, 8.105]]}}, "run_times": ["melt and quench on the learned potential PET-MAD-S 1.6 (with VASP's single points, to correct its pressure), 6 runs (103 atoms): 6,043 to 7,873 s each on 4 vCPUs (AMD EPYC).", "r²SCAN+rVV10 relaxation in VASP, 6 runs (103 atoms): 193 to 383 s each on 16 vCPUs (AMD EPYC, Intel Xeon).", "r²SCAN response to a field in VASP, 4 runs (103 atoms): 509 to 1,897 s each on 16 vCPUs (AMD EPYC).", "r²SCAN response to a field in VASP (again, by damped steps, as the Born charges had missed their sum rule) (103 atoms): 1,474 s on 16 vCPUs (AMD EPYC).", "r²SCAN+rVV10 force constants in VASP, 4 runs (103 atoms): 351 to 609 s each on 16 vCPUs (AMD EPYC, Intel Xeon).", "r²SCAN+rVV10 elastic constants in VASP, 6 runs (103 atoms): 583 to 1,097 s each on 16 vCPUs (AMD EPYC, Intel Xeon).", "HSE06 levels in VASP, 4 runs (103 atoms): 101 to 181 s each on 16 vCPUs (AMD EPYC).", "r²SCAN optical spectrum in VASP, 4 runs (103 atoms): 392 to 612 s each on 16 vCPUs (AMD EPYC)."]}